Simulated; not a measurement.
{"formula": "FeSc(AsO4)2", "space_group": "I-4m2", "property": "electronic permittivity and Born charges", "method": {"name": "HSE06 perturbation theory, with the ions held, on the structure from r²SCAN+U (U = 2.5 eV on Fe), in its magnetic order and averaged over that order's domains", "program": "dft", "known_error": "In our tests of HSE06 on 15 magnetic insulators, beside four in which it gave no value or didn't finish, the electronic permittivity was typically 6% from the measured one, and no crystal's mean error was much over 10%, except in two compounds of Eu, whose values were 20 and 51% too high."}, "notes": ["The indices and the reflectance, at normal incidence, hold well below the gap and above the vibrations, and the polarisability is by Clausius and Mossotti's relation. A single permittivity is a mean over directions, and the single index and the reflectance follow from the mean electronic permittivity. The principal indices are listed lowest first, and the birefringence is their spread.", "Tensors have x along a and y in the plane of a and b, and a Born tensor is that of the atom at its site's listed position, with a row for each direction of the field. An element's sites are numbered in the structure's order.", "The structure's stability wasn't tested in HSE06.", "The remaining notes are on the crystal's structure and ground state.", "In our tests on oxides, the gap in r²SCAN with a U missed measured ones by 0.5 eV on average, and was about as often too wide as too narrow.", "r²SCAN+U can choose the wrong magnetic order, or give one to a crystal that really has none."], "structure": {"cell": {"a": 6.626, "c": 6.107}, "sites": [["Fe", "2a", 0, 0, 0], ["Sc", "2c", 0, 0.5, 0.25], ["As", "2b", 0, 0, 0.5], ["As", "2d", 0, 0.5, 0.75], ["O", "8i", 0.1871, 0, 0.6855], ["O", "8i", 0.3095, 0, 0.0656]], "relaxed_in": "r²SCAN+U (U = 2.5 eV on Fe)", "starting_structure": "a calculated one from the Alexandria database"}, "values": {"electronic_permittivity": 4.14, "refractive_index": 2.03, "principal_refractive_indices": [1.977, 1.977, 2.143], "birefringence": 0.166, "reflectance_below_the_gap": 0.116, "electronic_polarisability_Å3_per_formula_unit": 16.4, "electronic_permittivity_tensor": [[3.91, 0, 0], [0, 3.91, 0], [0, 0, 4.59]], "born_charges_e": [{"site": "Fe", "mean": 4.3, "tensor": [[4.26, 0, 0], [0, 4.26, 0], [0, 0, 4.37]]}, {"site": "Sc", "mean": 4.11, "tensor": [[4.26, 0, 0], [0, 4.26, 0], [0, 0, 3.83]]}, {"site": "As1", "mean": 3.82, "tensor": [[3.29, 0, 0], [0, 3.29, 0], [0, 0, 4.88]]}, {"site": "As2", "mean": 4.02, "tensor": [[3.76, 0, 0], [0, 3.76, 0], [0, 0, 4.54]]}, {"site": "O1", "mean": -2.01, "tensor": [[-2.65, 0, -0.43], [0, -1.09, 0], [-0.38, 0, -2.29]]}, {"site": "O2", "mean": -2.05, "tensor": [[-2.91, 0, -0.65], [0, -1.14, 0], [-0.4, 0, -2.12]]}]}, "ground_state": {"method": "r²SCAN+U", "program": "dft", "energy_above_hull_meV_per_atom": 54, "magnetic_order": "antiferromagnetic"}, "run_times": {"this_property": ["HSE06 single point (24 atoms, 18 k-points, spin-polarised): 42 s on 16 vCPUs (AMD EPYC).", "HSE06 DFPT permittivity and Born charges with their ground state (24 atoms, 18 k-points, further k-points of its own for the field's response, spin-polarised): 3.6 min on 32 vCPUs (AMD EPYC).", "Together these used 2.1 vCPU-hours."]}}